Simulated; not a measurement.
{"material": "amorphous As₃₂Ge₃₀Te₃₈", "nominal_atomic_percent": {"As": 32.0, "Ge": 30.0, "Te": 38.0}, "how_its_cells_were_made": "A learned potential (a NEP) cooled 6 melts of about 100 atoms (starting temperature 1200 K) at 0.7 K/ps, under 0.3 GPa, and another, PET-MAD, annealed them. VASP, in r²SCAN+rVV10 without spin, then relaxed each glass's atoms and volume at 0 K. The melts were cooled under a load, which was chosen to bring six trial glasses near their measured densities. So fast a quench leaves more disorder than a real glass has, and the composition may really crystallise or unmix.", "cell": "Number 2 of 6. One cell's values scatter about the glass's.", "atoms_in_the_cell": {"As": 32, "Ge": 30, "Te": 38}, "structure": {"method": "A learned potential's quench, last relaxed in r²SCAN+rVV10 by our DFT code.", "cubic_cell_side_angstrom": 14.42, "positions_angstrom": {"As": [[5.0, 5.66, 10.29], [12.68, 3.1, 0.69], [6.14, 7.83, 10.05], [8.67, 5.34, 9.3], [6.97, 9.89, 7.7], [1.12, 0.64, 2.88], [2.9, 7.9, 11.59], [12.13, 4.3, 9.78], [6.46, 4.42, 8.75], [3.12, 5.8, 8.67], [1.4, 8.02, 1.92], [14.18, 8.0, 3.84], [2.38, 3.5, 1.62], [12.13, 1.45, 2.51], [14.3, 7.15, 9.87], [7.96, 10.66, 12.7], [4.97, 9.31, 11.66], [12.44, 1.86, 9.74], [2.08, 7.99, 9.25], [13.95, 4.55, 6.6], [0.2, 13.92, 0.8], [9.89, 4.4, 13.22], [9.39, 9.26, 14.31], [3.29, 14.02, 2.27], [7.61, 5.39, 13.11], [11.77, 1.37, 13.57], [7.44, 11.87, 6.29], [12.11, 14.0, 0.9], [0.32, 9.89, 5.31], [6.11, 13.53, 7.64], [9.37, 2.03, 13.96], [2.75, 12.84, 6.02]], "Ge": [[0.73, 13.68, 4.91], [13.46, 9.35, 10.75], [0.57, 2.65, 14.03], [6.3, 0.21, 11.45], [2.96, 10.42, 4.94], [4.24, 6.98, 6.84], [13.9, 1.85, 11.72], [6.61, 4.27, 1.26], [10.43, 10.18, 3.67], [7.7, 7.43, 0.09], [4.42, 13.66, 4.43], [2.2, 14.18, 9.16], [12.17, 12.88, 9.4], [6.45, 0.83, 4.5], [12.7, 10.11, 7.1], [9.33, 6.22, 3.93], [2.91, 0.94, 12.34], [0.06, 8.39, 14.26], [0.04, 11.7, 1.79], [2.14, 4.21, 4.09], [7.18, 8.58, 5.61], [9.74, 1.95, 2.05], [9.93, 10.58, 11.14], [9.89, 3.81, 10.75], [4.15, 1.84, 1.85], [8.12, 6.85, 11.13], [0.58, 2.4, 7.21], [13.84, 11.79, 4.13], [12.14, 8.75, 2.66], [6.35, 13.5, 0.73]], "Te": [[11.78, 12.18, 12.0], [0.98, 3.15, 9.71], [2.96, 6.79, 4.6], [11.36, 12.52, 4.4], [10.3, 10.98, 8.54], [2.35, 10.46, 1.81], [4.34, 9.61, 7.47], [14.35, 11.17, 8.92], [7.7, 1.09, 6.75], [2.9, 2.43, 5.93], [9.9, 8.61, 5.68], [8.17, 14.21, 2.74], [13.1, 6.45, 13.27], [11.45, 3.99, 7.21], [7.37, 12.85, 9.78], [10.99, 6.59, 1.84], [3.49, 11.92, 10.06], [8.44, 13.12, 13.44], [13.92, 4.19, 4.03], [4.09, 5.17, 0.56], [4.32, 12.97, 12.49], [12.89, 7.54, 7.73], [9.86, 1.27, 10.25], [10.51, 7.99, 11.37], [5.6, 3.17, 3.66], [4.27, 1.45, 9.96], [6.61, 5.96, 6.47], [8.43, 10.46, 2.03], [5.32, 8.53, 14.17], [1.28, 9.86, 12.4], [0.67, 13.91, 11.49], [12.65, 10.24, 0.47], [1.06, 5.09, 12.98], [9.35, 3.5, 4.08], [6.98, 6.78, 2.53], [5.72, 1.61, 14.2], [5.81, 11.41, 4.2], [13.53, 0.31, 6.65]]}}, "density": {"method": "The volume that VASP's r²SCAN+rVV10 gave after the learned potential's quench.", "known_error": "It was about 4% under the measured density in 32 chalcogenide glasses and films.", "g_per_cm3": 5.22}, "thermal_conductivity": {"method": "Calculated by the harmonic theory of Allen and Feldman, in r²SCAN+rVV10 without spin, by our plane-wave PAW DFT code. That relaxed the cell's atoms again at its volume, to 0.003 eV/Å, and found its force constants by perturbation theory, at 300 eV and Γ. They were interpolated to 4×4×4 wavevectors, with the long-ranged forces of the Born charges. A mode's diffusivity sums its couplings to the others by the heat flux, and we gave that sum's delta function a Gaussian's standard deviation of 0.38 meV, which is four spacings of the lower half of the modes. The modes have Bose–Einstein statistics, and the structure is frozen at every temperature. Anharmonicity, the long free paths of sound waves, any electrons' heat and a film's interfaces are left out.", "known_error": "It usually reads low, and it failed its check on changes. For about 35 chalcogenide glasses and films at room temperature, it gave a median of about 0.75 of the measured value, and 0.6 to 1.15 for eight in ten. Most bulk selenides read about 0.7, as did Ge₂Sb₂Te₅, the best-measured film, while one laboratory's films and two Te-rich glasses mostly read high. It followed the changes among bulk Ge–Ga–Se glasses, but among like tellurides it did worse than assuming none. Other temperatures are unchecked, and many such glasses soften or crystallise below 600 K.", "at_300_k_w_per_m_k": 0.147, "along_x_y_and_z_at_300_k_w_per_m_k": [0.167, 0.13, 0.144], "by_temperature_w_per_m_k": {"100 K": 0.135, "150 K": 0.142, "200 K": 0.145, "250 K": 0.146, "300 K": 0.147, "400 K": 0.148, "500 K": 0.148, "600 K": 0.148}}, "dielectric_response": {"method": "Perturbation theory in r²SCAN+rVV10 by our DFT code, on one shifted k-point, with the ions' part from the harmonic modes at Γ. One soft mode can dominate that part in a cell.", "known_error": "These weren't checked against measurements, and defect levels in a quenched cell's gap can inflate them. In 99 chalcogenide cells the electronic constant was a median 6% above that of a method in VASP, and the static one 9%. In this cell, the program warned that the k-points may be too few for this response.", "electronic_dielectric_constant": 18.2, "static_dielectric_constant": 27.4, "mean_born_charges_e": {"As": -0.07, "Ge": 1.82, "Te": -1.38}}, "run_times": ["r²SCAN+rVV10 relaxation, perturbation theory with a field and Allen–Feldman sums in our DFT code (100 atoms): 1,132 s on 16 vCPUs (AMD EPYC)."]}